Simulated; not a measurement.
{"material": "amorphous SiO₂/largely crystalline HfO₂ with an oxide layer of 50% Be and 50% Zr", "family": "dipole layers between amorphous silica and largely crystalline hafnia", "design": {"dopant": "Zr", "codopant": "Be", "share": 50}, "added_cations_1e14_per_cm2": {"Be": 3.63, "Zr": 3.63}, "method": "Learned potentials made this structure. NEP89 quenched the two films, and PET-MAD relaxed them, and then, with every mass set to 25 u, melted the middle of the stack at 5000 K, held it at 3200 K for 4.5 ps, cooled it to 1400 K in 9 ps and then to 100 K, and relaxed it. r²SCAN at 500 eV (PAW, Γ point, dipole correction) then relaxed it for up to 12 steps, towards 0.12 eV/Å. Atoms tagged 0 stayed where the potentials put them, and those tagged 2 moved as one body. The undoped stacks' and crystalline oxides' values were calculated beforehand in the DFT code, with the same PAW files. A threshold shift is the vacuum step of a blank, which is the same stack with a layer of HfO₂, less this stack's.", "check_against_measurements": "This method missed its check: for six elements, differences between mean shifts were 0.32 V off, where 0.25 was allowed and predicting no change gives 0.44. That supports a large change's direction, and not its size. The other quantities are unchecked. No measured shift was compared for Be. No measured shift was compared for Zr.", "limits": "There is no silicon channel, gate metal or fixed charge, and the layer was put at the interface by hand. The potentials have no explicit long-range electrostatics. PET-MAD's energies favour large dipoles more than r²SCAN's do, so it probably exaggerates differences between layers. The slab's free faces can set its gap. The melt's height is fixed by an assumed volume for each oxide, which the added thickness mostly repeats.", "note": "This is one small glass. Its step scatters from glass to glass by 0.6 to 1.2 V, depending on the layer, so only the mean of many is a prediction. A state's shares are as the DFT code divides it among the atoms, and another division would give other shares.", "zero_of_the_shifts": "The blank only adds HfO₂ to HfO₂, which should shift nothing, yet its vacuum step lies 0.26 ± 0.05 V from that of the stack with no layer, for an unknown cause. So the zero of these shifts is unsure by about that much, and those from the blank were mostly more negative than the measured ones.", "threshold_shift_of_all_cells_V": {"mean": 0.034, "standard_error": 0.067, "cells": 128, "mean_from_the_stack_with_no_layer": 0.299}, "r2SCAN": {"vacuum_step_hafnia_less_silica_eV": -1.719, "slab_gap_eV": 3.989, "highest_filled_state_shares": {"O": 0.92, "Si": 0.01, "Hf": 0.03, "Zr": 0.0, "Be": 0.04}, "lowest_empty_state_shares": {"O": 0.37, "Si": 0.0, "Hf": 0.13, "Zr": 0.49, "Be": 0.0}, "threshold_shift_V": 0.024, "largest_force_left_eV_per_angstrom": 0.11, "dopants": {"Be": {"effective_coordination_number": 2.7, "oxygen_bond_angstrom": 1.524, "share_of_its_oxygens_on_Si": 0.45, "share_of_its_oxygens_on_Hf": 0.36}, "Zr": {"effective_coordination_number": 4.4, "oxygen_bond_angstrom": 2.043, "share_of_its_oxygens_on_Si": 0.28, "share_of_its_oxygens_on_Hf": 0.67}}, "Si_O_Si_bridges": 42, "oxygens_on_one_Si": 12, "O_O_bonds": 0}, "structure_from_the_learned_potentials": {"cell_angstrom": [10.5, 10.5, 29.0], "elements": "O O O O O Si Si O O O O O O O Si O O Si O O O Si Si Si Si O O Si O O O Si O Si O O O O O O O Si O O O Si O Si O O Si Si O O Si O Si O O Si Si O O O Si O Si O O Si O Si O O O O Hf Hf O Hf Hf O O O O O O O O Hf O O Hf Hf O Hf O Hf Hf O O O Hf O Hf Hf O Hf O Hf O O O O Hf O Hf Hf O Hf O Hf O Hf O O O O O O O O O O O O O O O Hf Hf Hf O O Zr O Zr Zr O Be Be O Be O O O O Be O O O O O Zr", "tags": "00010000110000011110000101110100111110010010011010111110110100111001111021121221221111122221212221111121122211212212122211121112221211222121211211111111111111111111", "positions_angstrom": [[8.595, 2.858, 5.481], [7.49, 2.323, 7.792], [4.572, 2.184, 8.076], [5.579, 7.648, 13.033], [8.938, 7.068, 8.733], [7.246, 3.088, 6.383], [4.482, 1.883, 6.487], [7.182, 4.684, 6.665], [7.002, 4.274, 11.531], [5.554, 10.338, 8.918], [0.291, 10.341, 8.146], [3.583, 8.041, 6.03], [9.866, 8.601, 6.44], [5.073, 6.066, 6.594], [10.054, 2.414, 6.084], [2.817, 5.107, 12.832], [2.241, 0.522, 13.58], [4.981, 1.33, 9.364], [3.359, 4.722, 10.228], [5.875, 2.416, 5.803], [7.478, 7.368, 6.631], [3.532, 6.531, 6.634], [8.811, 2.454, 8.714], [5.834, 8.508, 11.669], [6.568, 6.095, 7.168], [8.707, 3.756, 9.608], [3.668, 0.627, 10.114], [1.383, 3.302, 15.046], [2.935, 6.519, 8.154], [2.47, 2.664, 11.663], [10.207, 0.818, 5.746], [3.209, 9.513, 6.617], [4.73, 3.555, 12.287], [10.162, 10.072, 11.934], [0.415, 9.099, 12.956], [0.473, 2.57, 16.156], [8.972, 1.14, 9.636], [2.65, 5.409, 5.82], [6.499, 6.269, 8.789], [5.894, 2.233, 10.299], [4.184, 0.282, 6.242], [2.167, 3.931, 6.361], [0.981, 5.773, 9.774], [8.343, 9.506, 8.259], [10.048, 2.59, 7.694], [7.722, 6.798, 9.783], [6.168, 3.306, 16.173], [9.527, 10.202, 9.156], [8.75, 5.954, 10.808], [0.786, 3.398, 5.658], [3.274, 1.286, 16.004], [1.657, 1.638, 12.581], [9.914, 9.369, 10.488], [4.514, 8.605, 10.668], [3.308, 4.062, 11.716], [2.064, 4.099, 7.995], [4.136, 9.668, 9.482], [7.294, 7.711, 18.3], [1.741, 9.798, 6.022], [8.534, 4.345, 11.085], [8.673, 8.107, 7.464], [3.147, 9.31, 8.22], [0.525, 0.931, 11.676], [2.977, 1.857, 17.534], [7.294, 0.447, 13.049], [3.262, 2.797, 5.956], [2.335, 5.307, 9.066], [7.044, 7.88, 10.769], [6.251, 9.97, 12.251], [6.087, 2.964, 11.726], [8.961, 2.44, 14.423], [0.245, 10.005, 6.556], [3.894, 2.796, 23.452], [5.055, 6.218, 19.829], [7.972, 1.462, 17.428], [1.452, 2.795, 23.512], [8.961, 1.091, 19.333], [2.602, 4.544, 23.087], [9.102, 8.044, 21.498], [8.97, 8.145, 19.381], [0.013, 6.294, 21.988], [9.142, 9.799, 23.448], [7.326, 4.872, 18.336], [2.436, 2.83, 19.687], [9.586, 3.798, 12.093], [2.458, 9.98, 19.14], [4.668, 0.896, 15.382], [9.142, 2.798, 23.451], [6.7, 2.796, 23.505], [2.601, 1.044, 23.086], [6.382, 1.047, 21.687], [5.384, 6.045, 15.883], [7.848, 4.546, 23.079], [3.469, 4.618, 19.414], [1.452, 9.792, 23.511], [0.015, 2.796, 21.982], [9.104, 1.052, 21.494], [1.077, 2.991, 18.149], [3.769, 1.159, 19.352], [7.746, 9.948, 19.291], [2.136, 4.718, 17.76], [0.026, 1.042, 17.992], [2.601, 8.043, 23.088], [7.791, 2.721, 19.591], [1.457, 9.406, 14.614], [5.263, 6.296, 21.978], [6.377, 4.547, 21.688], [7.848, 8.045, 23.08], [7.307, 0.314, 14.675], [6.349, 2.827, 18.063], [3.854, 1.047, 21.5], [8.769, 0.059, 12.564], [6.701, 6.297, 23.504], [3.894, 9.799, 23.458], [3.342, 8.044, 19.403], [3.853, 8.05, 21.501], [0.918, 9.654, 17.801], [7.851, 1.047, 23.078], [1.13, 1.045, 21.696], [0.017, 9.794, 21.981], [9.763, 6.323, 19.862], [8.966, 4.483, 19.395], [2.378, 10.382, 16.21], [5.264, 2.796, 21.979], [5.87, 9.173, 16.0], [4.769, 4.51, 17.785], [10.293, 2.86, 19.799], [1.128, 4.547, 21.701], [1.454, 6.294, 23.519], [3.897, 6.296, 23.455], [10.285, 9.723, 19.761], [6.702, 9.797, 23.506], [2.066, 7.845, 17.726], [10.099, 8.019, 17.745], [9.099, 4.552, 21.496], [3.85, 4.55, 21.498], [9.142, 6.295, 23.459], [2.475, 6.31, 19.814], [1.13, 8.04, 21.699], [6.084, 9.512, 18.173], [5.263, 9.797, 21.982], [5.913, 6.262, 18.03], [4.922, 9.706, 19.845], [6.379, 8.047, 21.689], [1.56, 6.375, 13.683], [0.788, 7.402, 15.36], [4.936, 7.739, 14.899], [0.863, 6.321, 17.104], [0.332, 6.452, 12.29], [5.247, 4.455, 16.224], [0.04, 6.163, 10.848], [6.84, 1.94, 12.687], [9.756, 2.995, 13.311], [2.859, 2.677, 15.177], [10.165, 4.61, 17.795], [5.407, 0.936, 18.055], [10.397, 10.064, 15.778], [5.929, 0.124, 15.37], [4.702, 7.973, 17.906], [1.206, 4.906, 15.162], [5.009, 2.835, 19.795], [3.032, 7.981, 14.309], [0.841, 2.749, 13.584], [9.204, 1.238, 15.862]]}, "structure_after_r2SCAN": {"cell_angstrom": [10.5, 10.5, 29.0], "elements": "O O O O O Si Si O O O O O O O Si O O Si O O O Si Si Si Si O O Si O O O Si O Si O O O O O O O Si O O O Si O Si O O Si Si O O Si O Si O O Si Si O O O Si O Si O O Si O Si O O O O Hf Hf O Hf Hf O O O O O O O O Hf O O Hf Hf O Hf O Hf Hf O O O Hf O Hf Hf O Hf O Hf O O O O Hf O Hf Hf O Hf O Hf O Hf O O O O O O O O O O O O O O O Hf Hf Hf O O Zr O Zr Zr O Be Be O Be O O O O Be O O O O O Zr", "tags": "00010000110000011110000101110100111110010010011010111110110100111001111021121221221111122221212221111121122211212212122211121112221211222121211211111111111111111111", "positions_angstrom": [[8.595, 2.858, 5.481], [7.49, 2.323, 7.792], [4.572, 2.184, 8.076], [5.516, 7.673, 13.004], [8.938, 7.068, 8.733], [7.246, 3.088, 6.383], [4.482, 1.883, 6.487], [7.182, 4.684, 6.665], [6.936, 4.304, 11.498], [5.546, 10.344, 8.935], [0.291, 10.341, 8.146], [3.583, 8.041, 6.03], [9.866, 8.601, 6.44], [5.073, 6.066, 6.594], [10.054, 2.414, 6.084], [2.741, 5.13, 12.828], [2.17, 0.53, 13.563], [4.956, 1.331, 9.369], [3.344, 4.726, 10.235], [5.875, 2.416, 5.803], [7.478, 7.368, 6.631], [3.532, 6.531, 6.634], [8.811, 2.454, 8.714], [5.795, 8.52, 11.64], [6.568, 6.095, 7.168], [8.687, 3.753, 9.609], [3.641, 0.626, 10.108], [1.244, 3.322, 15.024], [2.935, 6.519, 8.154], [2.398, 2.687, 11.669], [10.207, 0.818, 5.746], [3.209, 9.513, 6.617], [4.668, 3.57, 12.298], [10.086, 10.096, 11.929], [0.307, 9.14, 12.984], [0.318, 2.609, 16.133], [8.969, 1.14, 9.63], [2.65, 5.409, 5.82], [6.499, 6.269, 8.789], [5.845, 2.255, 10.3], [4.184, 0.282, 6.242], [2.167, 3.931, 6.361], [0.973, 5.776, 9.762], [8.343, 9.506, 8.259], [10.048, 2.59, 7.694], [7.71, 6.813, 9.779], [6.01, 3.393, 16.161], [9.527, 10.202, 9.156], [8.72, 5.957, 10.798], [0.786, 3.398, 5.658], [3.135, 1.338, 16.011], [1.583, 1.649, 12.573], [9.887, 9.365, 10.49], [4.474, 8.587, 10.643], [3.248, 4.076, 11.724], [2.064, 4.099, 7.995], [4.124, 9.674, 9.479], [7.038, 7.772, 18.309], [1.741, 9.798, 6.022], [8.477, 4.356, 11.076], [8.673, 8.107, 7.464], [3.147, 9.31, 8.22], [0.458, 0.945, 11.659], [2.773, 1.928, 17.526], [7.207, 0.468, 13.021], [3.262, 2.797, 5.956], [2.335, 5.307, 9.066], [7.023, 7.894, 10.762], [6.174, 9.998, 12.201], [6.025, 2.996, 11.719], [8.838, 2.422, 14.392], [0.245, 10.005, 6.556], [3.586, 2.866, 23.437], [4.773, 6.292, 19.81], [7.732, 1.475, 17.394], [1.144, 2.865, 23.498], [8.701, 1.15, 19.302], [2.293, 4.615, 23.072], [8.794, 8.114, 21.483], [8.719, 8.203, 19.358], [-0.295, 6.364, 21.973], [8.834, 9.87, 23.434], [7.065, 4.951, 18.364], [2.166, 2.898, 19.667], [9.51, 3.819, 12.106], [2.205, 10.052, 19.136], [4.536, 0.957, 15.388], [8.834, 2.869, 23.436], [6.392, 2.867, 23.491], [2.292, 1.115, 23.071], [6.073, 1.117, 21.673], [5.204, 6.108, 15.873], [7.539, 4.616, 23.065], [3.215, 4.679, 19.386], [1.144, 9.863, 23.496], [-0.293, 2.866, 21.968], [8.796, 1.123, 21.48], [0.825, 3.054, 18.13], [3.511, 1.227, 19.341], [7.493, 10.006, 19.294], [1.899, 4.774, 17.727], [-0.227, 1.108, 17.959], [2.293, 8.114, 23.074], [7.534, 2.777, 19.551], [1.359, 9.435, 14.623], [4.955, 6.367, 21.963], [6.069, 4.617, 21.674], [7.54, 8.116, 23.066], [7.172, 0.31, 14.641], [6.104, 2.891, 18.043], [3.546, 1.117, 21.486], [8.682, 0.092, 12.528], [6.393, 6.367, 23.489], [3.586, 9.869, 23.443], [3.093, 8.106, 19.381], [3.544, 8.121, 21.486], [0.674, 9.709, 17.798], [7.542, 1.117, 23.063], [0.821, 1.116, 21.682], [-0.292, 9.864, 21.967], [9.508, 6.386, 19.857], [8.717, 4.55, 19.376], [2.235, 10.44, 16.208], [4.955, 2.866, 21.964], [5.704, 9.232, 15.994], [4.528, 4.572, 17.748], [10.023, 2.918, 19.782], [0.819, 4.617, 21.686], [1.146, 6.364, 23.504], [3.589, 6.367, 23.44], [10.022, 9.789, 19.737], [6.394, 9.868, 23.491], [1.823, 7.932, 17.711], [9.855, 8.066, 17.727], [8.79, 4.623, 21.481], [3.542, 4.621, 21.484], [8.834, 6.366, 23.445], [2.208, 6.373, 19.762], [0.821, 8.111, 21.685], [5.84, 9.579, 18.177], [4.955, 9.868, 21.968], [5.657, 6.334, 18.022], [4.66, 9.762, 19.838], [6.071, 8.118, 21.674], [1.467, 6.391, 13.667], [0.671, 7.434, 15.341], [4.84, 7.787, 14.857], [0.647, 6.38, 17.09], [0.274, 6.531, 12.254], [5.073, 4.532, 16.208], [0.022, 6.169, 10.824], [6.767, 1.97, 12.682], [9.66, 2.988, 13.303], [2.725, 2.72, 15.172], [9.921, 4.666, 17.776], [5.16, 1.003, 18.071], [10.261, 10.103, 15.771], [5.793, 0.171, 15.352], [4.456, 8.044, 17.883], [1.043, 4.92, 15.108], [4.737, 2.92, 19.784], [2.93, 8.003, 14.293], [0.734, 2.73, 13.571], [9.041, 1.259, 15.862]]}, "run_times": ["melt and quench of 2 cells with the learned potential PET-MAD, 64 runs (164 atoms): 2,131 to 5,766 s each on 4 vCPUs (AMD EPYC, Intel Xeon).", "r²SCAN relaxation, 128 runs (164 atoms): 101 to 643 s each on 16 vCPUs (AMD EPYC, Intel Xeon).", "HSE06 single point, 4 runs (164 atoms): 531 to 794 s each on 16 vCPUs (AMD EPYC, Intel Xeon)."]}